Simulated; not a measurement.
{"formula": "Au2ZrIn", "space_group": "Fm-3m", "property": "plasma frequency and Fermi velocity", "method": {"name": "r²SCAN", "program": "The DFT code and BoltzTraP2 26.3.1", "known_error": "In our tests on 28 metals, its plasma frequencies missed the measured ones by 13% in the median and were mostly too high, most of all in the magnets Fe and FeSn, at 1.7 and 2.6 times the measured."}, "notes": ["BoltzTraP2 interpolated the bands from 104 irreducible k-points. The sums over the Fermi surface are at 300 K, without spin–orbit coupling. The plasma frequency is Drude's, unscreened. All electrons are taken to have one mean free path λ, which isn't calculated. Correlations that make electrons heavier are left out."], "values": {"plasma_frequency_eV": 5.35, "rms_fermi_velocity_1e5_m_per_s": 8.47, "resistivity_times_mean_free_path_1e-16_ohm_m2": 14.6}, "structure": {"cell": {"a": 6.77}, "sites": [["Au", "8c", 0.25, 0.25, 0.25], ["Zr", "4a", 0, 0, 0], ["In", "4b", 0.5, 0.5, 0.5]], "relaxed_in": "r²SCAN", "starting_structure": "a measured one from the Crystallography Open Database"}, "ground_state": {"method": "r²SCAN", "program": "dft", "energy_above_hull_meV_per_atom": 29, "magnetic_order": "none"}, "run_times": {"this_property": ["r²SCAN single point with band energies, 3 runs (4 atoms, 8×8×8 k-mesh): from 6 s (bands at 45 k-points) to 17 s (bands at 320 k-points) on 4 vCPUs (AMD EPYC), summing to 30 s.", "BoltzTraP2, band interpolation and Boltzmann transport, 2 runs (4 atoms, 3 bands): 6 s (45 irreducible k-points) and 6 s (104 irreducible k-points) on 4 vCPUs (AMD EPYC).", "Together these used 2.8 vCPU-minutes."]}}